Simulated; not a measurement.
{"formula": "ScTiP", "space_group": "P4/nmm", "property": "magnetic ground state among collinear orders", "method": {"name": "r²SCAN", "program": "dft", "known_error": "On metals with no moment on V to Ni or in an f shell in our tests, it told rightly whether a magnet has a net moment or is an antiferromagnet in 4 of 7, gave moments to 7 of 18 that have no magnetic order, and made weak magnets' moments several times too large. Its competing phases and elements may have used any of our builds. Put on one zero, their energies agreed within 0.13 meV per atom in nine of ten, but about one magnetic run in fifty ended in another state."}, "notes": ["The moments are spins alone, and a site's is that within a sphere whose radius is about 0.4 of its atom's shortest bond."], "caution": "Some of these results are doubtful; see the notes after them.", "values": {"magnetic_order": "ferromagnetic", "kind_of_order_is_decided_in_this_method": false, "net_moment_μB_per_formula_unit": 0.45, "magnetisation_T": 0.1, "site_moments_μB": {"Sc": 0.13, "Ti": 0.15}, "spin_polarisation_at_fermi_level_percent": -12, "list_of_orders": [{"order": "parallel spins", "energy_meV_per_magnetic_atom": 0}, {"order": "spins opposed in half of the Ti–Ti pairs at 2.65 Å and none at 7.10 Å", "energy_meV_per_magnetic_atom": 2.9}, {"order": "no moments", "energy_meV_per_magnetic_atom": 3.9}, {"order": "spins opposed in half of the Ti–Ti pairs at 2.65 Å and all at 7.10 Å", "energy_meV_per_magnetic_atom": 4.2}]}, "structure": {"origin_choice": 2, "cell": {"a": 3.748, "c": 7.101}, "sites": [["Sc", "2c", 0.25, 0.25, 0.3568], ["Ti", "2a", 0.75, 0.25, 0], ["P", "2c", 0.25, 0.25, 0.7441]], "relaxed_in": "r²SCAN", "starting_structure": "a calculated one from the Alexandria database"}, "ground_state": {"method": "r²SCAN", "program": "dft", "energy_above_hull_meV_per_atom": 0}, "notes_on_the_results": {"notes": ["By their coarse meshes of k-points, the list's energies can be several meV off.", "The polarisation is averaged over about 0.1 eV, and is negative since it favours the minority spin.", "The magnetic order is undecided, since the lowest states are too close to rank with confidence. One of them has opposed spins and no net moment, and the values are for another. DFT often gives a metal weak moments that the real one lacks, so this one's may not be real.", "This is the lowest state found from ten collinear starts. The list's distances and energies, per Sc or Ti atom, are from rougher runs with fewer k-points, on the structure relaxed from parallel spins. With the two compared states relaxed and with the full k-points, the best other state, which has no moments, lies 4.1 meV per Sc or Ti atom higher. An order that turns over less often, as with two layers up and two down, or unevenly, as with one spin in four, lies closer to parallel spins, at +3.0 meV per Sc or Ti atom with the full k-points, but isn't counted as the best other state. At least one more order whose period is longer than the shortest in its direction lies closer too, and isn't counted either."]}}